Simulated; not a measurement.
{"series": "Core levels after adsorption of AcOH on bare Cu", "what_changes": "the face", "about": "These values are gathered from the members' own records, and the series may have further members that aren't given here. A pair of members is compared in the methods that have both. The methods disagree on it if two put it in opposite orders, each by more than any stated margin, and it's otherwise too close to tell if one is within that margin. Signs are counted likewise. A percentage is null where the mean size is within the margin. Agreement between methods doesn't show that they're right.", "quantities": [{"quantity": "O 1s binding energy from the Fermi level, in eV", "methods_and_checks": ["Plane-wave PAW DFT in VASP 6.6.1, as the difference of total energies with and without a core hole, corrected on a surface for the hole's periodic images. Each functional takes the same structure, which r²SCAN+rVV10 in our DFT code relaxed, mostly from a learned potential's proposal. Each element's binding energies are tied to one measured line, so the functionals' agreement on their size shows little, and it's their changes between members that test them. The runs have a frozen core, and on our test molecules r²SCAN's 2p shifts of Al, Si, P and S were on average 6 to 7% larger than all-electron PySCF's, by up to 0.6 eV, and some metals' were off by as large a share or more. A small shift whose initial- and final-state parts nearly cancel can be off by a larger one. A member with unlike atoms of an element gives the sort that its note names. Unless the quantity names an element, that atom can be of another element from one member to the next, as the one that binds comes first. Outside metals each face has its own zero, its vacuum level, so a change of binding energy between faces includes that of their potentials, and spectra wouldn't show it as it stands. Members can differ in their site and coverage, and their own records have the known errors."], "members": [{"member": "bare Cu(111)", "note": "1s of O in AcOH, bonded to C, and to Cu of the surface", "r²SCAN": 532.2, "RPBE": 532.08, "PBEsol": 532.16}, {"member": "bare Cu(100)", "note": "1s of O in AcOH, bonded to C, and to Cu of the surface", "r²SCAN": 532.36, "RPBE": 532.21, "PBEsol": 532.3}], "agreement": {"margin": 0.1, "all methods": {"on_each_member's_sign": {"agree": 2, "disagree": 0}, "on_each_pair's_order": {"agree": 1, "disagree": 0}}, "RPBE against r²SCAN": {"on_each_member's_sign": {"agree": 2, "disagree": 0}, "on_each_pair's_order": {"agree": 1, "disagree": 0}, "mean_difference": -0.135, "mean_absolute_difference_as_percent_of_the_mean_size": 0.0, "mean_absolute_difference_in_changes_between_members_as_percent_of_their_mean_size": 18.7}, "PBEsol against r²SCAN": {"on_each_member's_sign": {"agree": 2, "disagree": 0}, "on_each_pair's_order": {"agree": 1, "disagree": 0}, "mean_difference": -0.05, "mean_absolute_difference_as_percent_of_the_mean_size": 0.0, "mean_absolute_difference_in_changes_between_members_as_percent_of_their_mean_size": 12.5}}}, {"quantity": "shift from free AcOH's O bonded to C, in eV", "methods_and_checks": ["Plane-wave PAW DFT in VASP 6.6.1, as the difference of total energies with and without a core hole, corrected on a surface for the hole's periodic images. Each functional takes the same structure, which r²SCAN+rVV10 in our DFT code relaxed, mostly from a learned potential's proposal. Each element's binding energies are tied to one measured line, so the functionals' agreement on their size shows little, and it's their changes between members that test them. The runs have a frozen core, and on our test molecules r²SCAN's 2p shifts of Al, Si, P and S were on average 6 to 7% larger than all-electron PySCF's, by up to 0.6 eV, and some metals' were off by as large a share or more. A small shift whose initial- and final-state parts nearly cancel can be off by a larger one. A member with unlike atoms of an element gives the sort that its note names. Unless the quantity names an element, that atom can be of another element from one member to the next, as the one that binds comes first. Outside metals each face has its own zero, its vacuum level, so a change of binding energy between faces includes that of their potentials, and spectra wouldn't show it as it stands. Members can differ in their site and coverage, and their own records have the known errors."], "members": [{"member": "bare Cu(111)", "note": "1s of O in AcOH, bonded to C, and to Cu of the surface; counted from free AcOH's O bonded to C", "r²SCAN": -1.13, "RPBE": -1.41, "PBEsol": -1.17}, {"member": "bare Cu(100)", "note": "1s of O in AcOH, bonded to C, and to Cu of the surface; counted from free AcOH's O bonded to C", "r²SCAN": -1.24, "RPBE": -1.51, "PBEsol": -1.27}], "agreement": {"margin": 0.1, "all methods": {"on_each_member's_sign": {"agree": 2, "disagree": 0}, "on_each_pair's_order": {"agree": 0, "disagree": 0, "too_close_to_tell": 1}}, "RPBE against r²SCAN": {"on_each_member's_sign": {"agree": 2, "disagree": 0}, "on_each_pair's_order": {"agree": 0, "disagree": 0, "too_close_to_tell": 1}, "mean_difference": -0.275, "mean_absolute_difference_as_percent_of_the_mean_size": 23.2, "mean_absolute_difference_in_changes_between_members_as_percent_of_their_mean_size": 9.1}, "PBEsol against r²SCAN": {"on_each_member's_sign": {"agree": 2, "disagree": 0}, "on_each_pair's_order": {"agree": 0, "disagree": 0, "too_close_to_tell": 1}, "mean_difference": -0.035, "mean_absolute_difference_as_percent_of_the_mean_size": 3.0, "mean_absolute_difference_in_changes_between_members_as_percent_of_their_mean_size": 9.1}}}, {"quantity": "C 1s binding energy from the Fermi level, in eV", "methods_and_checks": ["Plane-wave PAW DFT in VASP 6.6.1, as the difference of total energies with and without a core hole, corrected on a surface for the hole's periodic images. Each functional takes the same structure, which r²SCAN+rVV10 in our DFT code relaxed, mostly from a learned potential's proposal. Each element's binding energies are tied to one measured line, so the functionals' agreement on their size shows little, and it's their changes between members that test them. The runs have a frozen core, and on our test molecules r²SCAN's 2p shifts of Al, Si, P and S were on average 6 to 7% larger than all-electron PySCF's, by up to 0.6 eV, and some metals' were off by as large a share or more. A small shift whose initial- and final-state parts nearly cancel can be off by a larger one. A member with unlike atoms of an element gives the sort that its note names. Unless the quantity names an element, that atom can be of another element from one member to the next, as the one that binds comes first. Outside metals each face has its own zero, its vacuum level, so a change of binding energy between faces includes that of their potentials, and spectra wouldn't show it as it stands. Members can differ in their site and coverage, and their own records have the known errors."], "members": [{"member": "bare Cu(111)", "note": "1s of C in AcOH, bonded to 2 O and C", "r²SCAN": 287.87, "RPBE": 287.61, "PBEsol": 287.75}, {"member": "bare Cu(100)", "note": "1s of C in AcOH, bonded to 2 O and C", "r²SCAN": 287.85, "RPBE": 287.6, "PBEsol": 287.74}], "agreement": {"margin": 0.1, "all methods": {"on_each_member's_sign": {"agree": 2, "disagree": 0}, "on_each_pair's_order": {"agree": 0, "disagree": 0, "too_close_to_tell": 1}}, "RPBE against r²SCAN": {"on_each_member's_sign": {"agree": 2, "disagree": 0}, "on_each_pair's_order": {"agree": 0, "disagree": 0, "too_close_to_tell": 1}, "mean_difference": -0.255, "mean_absolute_difference_as_percent_of_the_mean_size": 0.1, "mean_absolute_difference_in_changes_between_members_as_percent_of_their_mean_size": null}, "PBEsol against r²SCAN": {"on_each_member's_sign": {"agree": 2, "disagree": 0}, "on_each_pair's_order": {"agree": 0, "disagree": 0, "too_close_to_tell": 1}, "mean_difference": -0.115, "mean_absolute_difference_as_percent_of_the_mean_size": 0.0, "mean_absolute_difference_in_changes_between_members_as_percent_of_their_mean_size": null}}}, {"quantity": "shift from free AcOH's C bonded to 2 O and C, in eV", "methods_and_checks": ["Plane-wave PAW DFT in VASP 6.6.1, as the difference of total energies with and without a core hole, corrected on a surface for the hole's periodic images. Each functional takes the same structure, which r²SCAN+rVV10 in our DFT code relaxed, mostly from a learned potential's proposal. Each element's binding energies are tied to one measured line, so the functionals' agreement on their size shows little, and it's their changes between members that test them. The runs have a frozen core, and on our test molecules r²SCAN's 2p shifts of Al, Si, P and S were on average 6 to 7% larger than all-electron PySCF's, by up to 0.6 eV, and some metals' were off by as large a share or more. A small shift whose initial- and final-state parts nearly cancel can be off by a larger one. A member with unlike atoms of an element gives the sort that its note names. Unless the quantity names an element, that atom can be of another element from one member to the next, as the one that binds comes first. Outside metals each face has its own zero, its vacuum level, so a change of binding energy between faces includes that of their potentials, and spectra wouldn't show it as it stands. Members can differ in their site and coverage, and their own records have the known errors."], "members": [{"member": "bare Cu(111)", "note": "1s of C in AcOH, bonded to 2 O and C; counted from free AcOH's C bonded to 2 O and C", "r²SCAN": -2.54, "RPBE": -2.74, "PBEsol": -2.5}, {"member": "bare Cu(100)", "note": "1s of C in AcOH, bonded to 2 O and C; counted from free AcOH's C bonded to 2 O and C", "r²SCAN": -2.82, "RPBE": -2.99, "PBEsol": -2.74}], "agreement": {"margin": 0.1, "all methods": {"on_each_member's_sign": {"agree": 2, "disagree": 0}, "on_each_pair's_order": {"agree": 1, "disagree": 0}}, "RPBE against r²SCAN": {"on_each_member's_sign": {"agree": 2, "disagree": 0}, "on_each_pair's_order": {"agree": 1, "disagree": 0}, "mean_difference": -0.185, "mean_absolute_difference_as_percent_of_the_mean_size": 6.9, "mean_absolute_difference_in_changes_between_members_as_percent_of_their_mean_size": 10.7}, "PBEsol against r²SCAN": {"on_each_member's_sign": {"agree": 2, "disagree": 0}, "on_each_pair's_order": {"agree": 1, "disagree": 0}, "mean_difference": 0.06, "mean_absolute_difference_as_percent_of_the_mean_size": 2.2, "mean_absolute_difference_in_changes_between_members_as_percent_of_their_mean_size": 14.3}}}, {"quantity": "shift from free AcOH's O bonded to H and C, in eV", "methods_and_checks": ["Plane-wave PAW DFT in VASP 6.6.1, as the difference of total energies with and without a core hole, corrected on a surface for the hole's periodic images. Each functional takes the same structure, which r²SCAN+rVV10 in our DFT code relaxed, mostly from a learned potential's proposal. Each element's binding energies are tied to one measured line, so the functionals' agreement on their size shows little, and it's their changes between members that test them. The runs have a frozen core, and on our test molecules r²SCAN's 2p shifts of Al, Si, P and S were on average 6 to 7% larger than all-electron PySCF's, by up to 0.6 eV, and some metals' were off by as large a share or more. A small shift whose initial- and final-state parts nearly cancel can be off by a larger one. A member with unlike atoms of an element gives the sort that its note names. Unless the quantity names an element, that atom can be of another element from one member to the next, as the one that binds comes first. Outside metals each face has its own zero, its vacuum level, so a change of binding energy between faces includes that of their potentials, and spectra wouldn't show it as it stands. Members can differ in their site and coverage, and their own records have the known errors."], "members": [{"member": "bare Cu(111)", "note": "1s of O in AcOH, bonded to H and C; counted from free AcOH's O bonded to H and C", "r²SCAN": -1.76, "RPBE": -1.96, "PBEsol": -1.79}, {"member": "bare Cu(100)", "note": "1s of O in AcOH, bonded to H and C; counted from free AcOH's O bonded to H and C", "r²SCAN": -1.87, "RPBE": -2.06, "PBEsol": -1.89}], "agreement": {"margin": 0.1, "all methods": {"on_each_member's_sign": {"agree": 2, "disagree": 0}, "on_each_pair's_order": {"agree": 0, "disagree": 0, "too_close_to_tell": 1}}, "RPBE against r²SCAN": {"on_each_member's_sign": {"agree": 2, "disagree": 0}, "on_each_pair's_order": {"agree": 0, "disagree": 0, "too_close_to_tell": 1}, "mean_difference": -0.195, "mean_absolute_difference_as_percent_of_the_mean_size": 10.7, "mean_absolute_difference_in_changes_between_members_as_percent_of_their_mean_size": 9.1}, "PBEsol against r²SCAN": {"on_each_member's_sign": {"agree": 2, "disagree": 0}, "on_each_pair's_order": {"agree": 0, "disagree": 0, "too_close_to_tell": 1}, "mean_difference": -0.025, "mean_absolute_difference_as_percent_of_the_mean_size": 1.4, "mean_absolute_difference_in_changes_between_members_as_percent_of_their_mean_size": 9.1}}}, {"quantity": "shift from free AcOH's C bonded to 3 H and C, in eV", "methods_and_checks": ["Plane-wave PAW DFT in VASP 6.6.1, as the difference of total energies with and without a core hole, corrected on a surface for the hole's periodic images. Each functional takes the same structure, which r²SCAN+rVV10 in our DFT code relaxed, mostly from a learned potential's proposal. Each element's binding energies are tied to one measured line, so the functionals' agreement on their size shows little, and it's their changes between members that test them. The runs have a frozen core, and on our test molecules r²SCAN's 2p shifts of Al, Si, P and S were on average 6 to 7% larger than all-electron PySCF's, by up to 0.6 eV, and some metals' were off by as large a share or more. A small shift whose initial- and final-state parts nearly cancel can be off by a larger one. A member with unlike atoms of an element gives the sort that its note names. Unless the quantity names an element, that atom can be of another element from one member to the next, as the one that binds comes first. Outside metals each face has its own zero, its vacuum level, so a change of binding energy between faces includes that of their potentials, and spectra wouldn't show it as it stands. Members can differ in their site and coverage, and their own records have the known errors."], "members": [{"member": "bare Cu(111)", "note": "1s of C in AcOH, bonded to 3 H and C; counted from free AcOH's C bonded to 3 H and C; its own record has a doubt. With a hole in every cell the work function is under 2 eV, so the species probably draws too many electrons.", "r²SCAN": -0.46, "RPBE": -0.69, "PBEsol": -0.53}, {"member": "bare Cu(100)", "note": "1s of C in AcOH, bonded to 3 H and C; counted from free AcOH's C bonded to 3 H and C; its own record has a doubt. With a hole in every cell the work function is under 2 eV, so the species probably draws too many electrons.", "r²SCAN": -0.63, "RPBE": -0.85, "PBEsol": -0.68}], "agreement": {"margin": 0.1, "all methods": {"on_each_member's_sign": {"agree": 2, "disagree": 0}, "on_each_pair's_order": {"agree": 1, "disagree": 0}}, "RPBE against r²SCAN": {"on_each_member's_sign": {"agree": 2, "disagree": 0}, "on_each_pair's_order": {"agree": 1, "disagree": 0}, "mean_difference": -0.225, "mean_absolute_difference_as_percent_of_the_mean_size": 41.3, "mean_absolute_difference_in_changes_between_members_as_percent_of_their_mean_size": 5.9}, "PBEsol against r²SCAN": {"on_each_member's_sign": {"agree": 2, "disagree": 0}, "on_each_pair's_order": {"agree": 1, "disagree": 0}, "mean_difference": -0.06, "mean_absolute_difference_as_percent_of_the_mean_size": 11.0, "mean_absolute_difference_in_changes_between_members_as_percent_of_their_mean_size": 11.8}}}, {"quantity": "shift from the substrate's own line, of a surface atom that the species has changed, in eV", "methods_and_checks": ["Plane-wave PAW DFT in VASP 6.6.1, as the difference of total energies with and without a core hole, corrected on a surface for the hole's periodic images. Each functional takes the same structure, which r²SCAN+rVV10 in our DFT code relaxed, mostly from a learned potential's proposal. Each element's binding energies are tied to one measured line, so the functionals' agreement on their size shows little, and it's their changes between members that test them. The runs have a frozen core, and on our test molecules r²SCAN's 2p shifts of Al, Si, P and S were on average 6 to 7% larger than all-electron PySCF's, by up to 0.6 eV, and some metals' were off by as large a share or more. A small shift whose initial- and final-state parts nearly cancel can be off by a larger one. A member with unlike atoms of an element gives the sort that its note names. Unless the quantity names an element, that atom can be of another element from one member to the next, as the one that binds comes first. Outside metals each face has its own zero, its vacuum level, so a change of binding energy between faces includes that of their potentials, and spectra wouldn't show it as it stands. Members can differ in their site and coverage, and their own records have the known errors."], "members": [{"member": "bare Cu(111)", "note": "2p3/2 of surface Cu bonded to 9 Cu, and to O of the species", "r²SCAN": -0.35, "RPBE": -0.35, "PBEsol": -0.35}, {"member": "bare Cu(100)", "note": "2p3/2 of surface Cu bonded to 8 Cu, and to O of the species", "r²SCAN": -0.42, "RPBE": -0.43, "PBEsol": -0.42}], "agreement": {"margin": 0.1, "all methods": {"on_each_member's_sign": {"agree": 2, "disagree": 0}, "on_each_pair's_order": {"agree": 0, "disagree": 0, "too_close_to_tell": 1}}, "RPBE against r²SCAN": {"on_each_member's_sign": {"agree": 2, "disagree": 0}, "on_each_pair's_order": {"agree": 0, "disagree": 0, "too_close_to_tell": 1}, "mean_difference": -0.005, "mean_absolute_difference_as_percent_of_the_mean_size": 1.3, "mean_absolute_difference_in_changes_between_members_as_percent_of_their_mean_size": null}, "PBEsol against r²SCAN": {"on_each_member's_sign": {"agree": 2, "disagree": 0}, "on_each_pair's_order": {"agree": 0, "disagree": 0, "too_close_to_tell": 1}, "mean_difference": 0.0, "mean_absolute_difference_as_percent_of_the_mean_size": 0.0, "mean_absolute_difference_in_changes_between_members_as_percent_of_their_mean_size": null}}}]}